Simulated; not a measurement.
{"formula": "Bi2PdO4", "space_group": "P4/ncc", "property": "elastic stiffness", "method": {"name": "r²SCAN, from the stresses under strains of about 1% with the atoms relaxed, at 0 K", "program": "dft", "known_error": "In our tests of r²SCAN on semiconductors and insulators without moments, the bulk modulus was typically 6% from the measured one (167 crystals), and the shear modulus 4%, mostly too high (57)."}, "notes": ["The constants are the independent ones, in Voigt's notation, with x along a and y in the plane of a and b.", "The first three moduli are a polycrystal's, as Hill's means of Reuss's and Voigt's bounds, and they give the sound speeds and the Debye temperature. The hydrostatic bulk modulus is a single crystal's, in the limit of zero pressure. The minimum conductivity is Cahill's estimate of what vibrations alone would carry in the same solid fully disordered, at high temperature, and isn't the crystal's.", "An elastically stable crystal can still have unstable vibrations.", "The values leave out spin–orbit coupling."], "caution": "Some of these results are doubtful; see the notes after them.", "structure": {"origin_choice": 2, "cell": {"a": 8.654, "c": 5.948}, "sites": [["Bi", "8f", 0.0787, 0.9213, 0.25], ["Pd", "4c", 0.25, 0.25, 0.0811], ["O", "16g", 0.0432, 0.1406, 0.0879]], "relaxed_in": "r²SCAN", "starting_structure": "a measured one from the Crystallography Open Database"}, "values": {"bulk_modulus_GPa": 55.2, "shear_modulus_GPa": 22.4, "young_modulus_GPa": 59.3, "poisson_ratio": 0.32, "elastically_stable": true, "elastic_constants_GPa": {"C11": 68.7, "C12": 55.2, "C13": 36.3, "C33": 106, "C44": 18.9, "C66": 64.8}, "density_g_per_cm3": 8.77, "hydrostatic_bulk_modulus_GPa": 55.0, "bulk_modulus_bounds_GPa": [55.0, 55.4], "shear_modulus_bounds_GPa": [16.7, 28.2], "universal_anisotropy_index": 3.5, "bulk_over_shear_modulus": 2.46, "young_moduli_along_x_y_z_GPa": [23.8, 23.8, 84.5], "linear_compressibilities_along_x_y_z_per_TPa": [6.64, 6.64, 4.9], "longitudinal_sound_speed_km_per_s": 3.12, "transverse_sound_speed_km_per_s": 1.6, "mean_sound_speed_km_per_s": 1.79, "debye_temperature_K": 212, "minimum_lattice_thermal_conductivity_W_per_m_K": 0.56}, "measured": ["Measured: density 8.93 g/cm³ (tetragonal, Bi2CuO4 type, X-ray density, X-ray diffraction).", "Measured: density 8.7 g/cm³ (CuBi2O4 type)."], "ground_state": {"method": "r²SCAN", "program": "dft", "energy_above_hull_meV_per_atom": 0, "magnetic_order": "none"}, "notes_on_the_results": {"notes": ["The crystal is so anisotropic that its polycrystal's shear modulus, and what follows from that, is only a rough guide.", "The remaining notes are on the crystal's structure and ground state.", "The ground state's band edges weren't searched for again with spin–orbit coupling, so its gap with that may be too wide.", "In r²SCAN, a gap as narrow as this crystal's is often half the real one, or less."]}, "run_times": {"this_property": ["r²SCAN relaxation in a fixed cell for the elastic constants, 4 runs (28 atoms, 768 k-points): from 4.9 min (6 steps) to 11 min (7 steps) on 16 vCPUs (AMD EPYC), summing to 32 min."]}}